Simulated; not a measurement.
{"formula": "V6Cr2Al", "space_group": "C2/m", "property": "altermagnetism and spin splitting", "method": {"name": "r²SCAN", "program": "dft", "known_error": "Its classing of a given order agreed with a second analysis for all 137 antiferromagnets in our tests, so it is as sure as the calculated order and structure."}, "notes": ["The remaining notes are on the crystal's structure and ground state.", "r²SCAN puts the magnetic metals Cr, Fe and Co too low in energy beside many of their compounds, so one that has been made can seem unstable, most of all where that element is among its competing phases.", "r²SCAN can give a metal moments that are too large, or that the real one lacks, and can choose the wrong order."], "values": {"is_altermagnet": false, "largest_spin_moment_within_a_sphere_μB": 1.66}, "structure": {"cell": {"a": 12.33, "b": 4.213, "c": 4.952, "beta": 110.94}, "sites": [["V", "4i", 0.2247, 0, 0.104], ["V", "4i", 0.3367, 0, 0.6715], ["V", "4i", 0.4396, 0, 0.2333], ["Cr", "4i", 0.1138, 0, 0.5662], ["Al", "2a", 0, 0, 0]], "relaxed_in": "r²SCAN", "starting_structure": "a calculated one from the Alexandria database"}, "ground_state": {"method": "r²SCAN", "program": "dft", "energy_above_hull_meV_per_atom": 98, "magnetic_order": "antiferromagnetic"}, "notes_on_the_results": {"notes": ["In the calculated order, spins are opposed in all of the Cr–V3 pairs at 2.51 Å and in all of the V3–V3 pairs at 2.53 Å. An element's sites are numbered as they come in the structure. The real crystal's pattern can be another.", "It isn't an altermagnet, since a translation takes one spin's atoms to the other's, which makes the two spins' bands the same at every k-point. None of the orders that were searched is one."]}}